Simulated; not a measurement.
{"series": "Reduction of M(IV) with 1 × peroxide, at a net charge of +3, to M(III), with no proton", "what_changes": "the element M", "about": "These values are gathered from the members' own records, and the series may have further members that aren't given here. A pair of members is compared in the methods that have both. The methods disagree on it if two put it in opposite orders, each by more than any stated margin, and it's otherwise too close to tell if one is within that margin. Signs are counted likewise. A percentage is null where the mean size is within the margin. Agreement between methods doesn't show that they're right.", "quantities": [{"quantity": "standard potential against the hydrogen electrode, in V, with 12 outer waters", "methods_and_checks": ["Single points in def2-TZVPD and SMD water, with any CCSD(T) in a local approximation (DLPNO) and near its basis limit, on B3LYP-D4's structures and vibrations of the lowest forms that a learned potential proposed, at 25 °C. Any CCSD(T) has ωB97M-V's outer waters. All methods share their arrangements, which scatter by about 6 kJ/mol a solute, so small differences between members may be chance. Against 76 potentials that were measured, or follow from measured constants, ωB97M-V's values with 12 outer waters were 0.20 V off on average (34% of their mean size), with a mean error of +0.12. The other methods' average misses were: PBE0-D3(BJ) 0.19, r²SCAN-D4 0.31, CCSD(T) 0.08 (on 12). Between like-charged cases that differ only in the ion or the ligand, the 104 changes were off by 35% of their measured mean size, and 96% of the 83 of 0.2 V or more had the right sign. Within one oxidation state, the 46 changes were off by 14% of their measured mean size, and 100% of the 35 of 0.2 V or more had the right sign. The check of ωB97M-V, whose marks were 0.3 V, 50% and 85%, was passed."], "members": [{"member": "Ru", "note": "[Ru(HO₂)(H₂O)₅]³⁺ + e⁻ ⇌ [Ru(HO₂)(H₂O)₅]²⁺. For a cluster of [Ru(HO₂)(H₂O)₅]³⁺: Its HO₂ has a spin population of 0.7 in ωB97M-V, and so is largely a radical. The centre's oxidation state is only formal. Its record lists a doubt.", "ωB97M-V": 1.54, "PBE0-D3(BJ)": 1.3, "r²SCAN-D4": 0.94}, {"member": "Ce", "note": "[Ce(HO₂)(H₂O)₇]³⁺ + e⁻ ⇌ [Ce(HO₂)(H₂O)₆]²⁺ + H₂O.", "ωB97M-V": 1.51, "PBE0-D3(BJ)": 1.62, "r²SCAN-D4": 0.56}], "agreement": {"margin": 0.05, "all methods": {"on_each_member's_sign": {"agree": 2, "disagree": 0}, "on_each_pair's_order": {"agree": 0, "disagree": 1}}, "PBE0-D3(BJ) against ωB97M-V": {"on_each_member's_sign": {"agree": 2, "disagree": 0}, "on_each_pair's_order": {"agree": 0, "disagree": 0, "too_close_to_tell": 1}, "mean_difference": -0.065, "mean_absolute_difference_as_percent_of_the_mean_size": 11.5, "mean_absolute_difference_in_changes_between_members_as_percent_of_their_mean_size": null}, "r²SCAN-D4 against ωB97M-V": {"on_each_member's_sign": {"agree": 2, "disagree": 0}, "on_each_pair's_order": {"agree": 0, "disagree": 0, "too_close_to_tell": 1}, "mean_difference": -0.775, "mean_absolute_difference_as_percent_of_the_mean_size": 50.8, "mean_absolute_difference_in_changes_between_members_as_percent_of_their_mean_size": null}}}, {"quantity": "standard potential against the hydrogen electrode, in V, with no outer waters", "methods_and_checks": ["Single points in def2-TZVPD and SMD water, with any CCSD(T) in a local approximation (DLPNO) and near its basis limit, on B3LYP-D4's structures and vibrations of the lowest forms that a learned potential proposed, at 25 °C. Each species' form was chosen by ωB97M-V, allowing for outer waters, and so needn't be its lowest without them, or in another method. Against 76 potentials that were measured, or follow from measured constants, ωB97M-V's values with no outer waters were 0.47 V off on average (83% of their mean size), with a mean error of +0.43. The other methods' average misses were: PBE0-D3(BJ) 0.36, r²SCAN-D4 0.27, LC-ωPBE-D3(BJ) 0.44, CCSD(T) 0.29 (on 12). Between like-charged cases that differ only in the ion or the ligand, the 104 changes were off by 29% of their measured mean size, and 99% of the 83 of 0.2 V or more had the right sign. Within one oxidation state, the 46 changes were off by 18% of their measured mean size, and 100% of the 35 of 0.2 V or more had the right sign. The check of ωB97M-V, whose marks were 0.3 V, 50% and 85%, was missed."], "members": [{"member": "Ru", "note": "[Ru(HO₂)(H₂O)₅]³⁺ + e⁻ ⇌ [Ru(HO₂)(H₂O)₅]²⁺. For [Ru(HO₂)(H₂O)₅]³⁺: Its HO₂ has a spin population of 0.8 in ωB97M-V, and so is largely a radical. The centre's oxidation state is only formal. Its record lists a doubt.", "ωB97M-V": 2.19, "PBE0-D3(BJ)": 1.84, "r²SCAN-D4": 1.63, "LC-ωPBE-D3(BJ)": 1.91}, {"member": "Ce", "note": "[Ce(HO₂)(H₂O)₇]³⁺ + e⁻ ⇌ [Ce(HO₂)(H₂O)₆]²⁺ + H₂O.", "ωB97M-V": 1.9, "PBE0-D3(BJ)": 1.75, "r²SCAN-D4": 0.79, "LC-ωPBE-D3(BJ)": 2.16}], "agreement": {"margin": 0.05, "all methods": {"on_each_member's_sign": {"agree": 2, "disagree": 0}, "on_each_pair's_order": {"agree": 0, "disagree": 1}}, "PBE0-D3(BJ) against ωB97M-V": {"on_each_member's_sign": {"agree": 2, "disagree": 0}, "on_each_pair's_order": {"agree": 1, "disagree": 0}, "mean_difference": -0.25, "mean_absolute_difference_as_percent_of_the_mean_size": 12.2, "mean_absolute_difference_in_changes_between_members_as_percent_of_their_mean_size": 69.0}, "r²SCAN-D4 against ωB97M-V": {"on_each_member's_sign": {"agree": 2, "disagree": 0}, "on_each_pair's_order": {"agree": 1, "disagree": 0}, "mean_difference": -0.835, "mean_absolute_difference_as_percent_of_the_mean_size": 40.8, "mean_absolute_difference_in_changes_between_members_as_percent_of_their_mean_size": 189.7}, "LC-ωPBE-D3(BJ) against ωB97M-V": {"on_each_member's_sign": {"agree": 2, "disagree": 0}, "on_each_pair's_order": {"agree": 0, "disagree": 1}, "mean_difference": -0.01, "mean_absolute_difference_as_percent_of_the_mean_size": 13.2, "mean_absolute_difference_in_changes_between_members_as_percent_of_their_mean_size": 186.2}}}]}